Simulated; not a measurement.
{"formula": "AgIn5S8", "space_group": "P-42m", "property": "electric field gradients and quadrupole couplings", "method": {"name": "r²SCAN+rVV10", "program": "dft", "known_error": "In our tests on 74 crystals, 83 quadrupole couplings of various elements lay typically 10% from the measured ones, and within 25% four times in five, though small ones can be far off."}, "notes": ["The gradients are for atoms at rest. Vzz is the tensor's principal value of largest size. A coupling is the size of eQVzz/h, for the isotope's tabulated quadrupole moment Q (Stone, IAEA, INDC(NDS)-0833, 2021). A site's number counts its element's sites in the structure's order.", "Spin–orbit coupling is left out, which can move the gradients at and beside In. In our tests it moved some heavy elements' by next to nothing, and Bi's in Bi₂Se₃ by over half.", "The remaining notes are on the crystal's structure and ground state.", "r²SCAN+rVV10 puts Cu's and Ag's filled d levels too high, so such a compound's gap is typically 0.6 to 1.1 eV too narrow, and can close."], "structure": {"cell": {"a": 5.57, "c": 11.335}, "sites": [["Ag", "1a", 0, 0, 0], ["In", "1b", 0.5, 0.5, 0.5], ["In", "4m", 0, 0.5, 0.2463], ["S", "4n", 0.2307, 0.2307, 0.3866], ["S", "4n", 0.271, 0.271, 0.8784]], "relaxed_in": "r²SCAN+rVV10", "starting_structure": "a calculated one from the Open Quantum Materials Database"}, "values": {"sites": {"Ag": {"Vzz_1e21_V_per_m2": -1.37, "asymmetry": 0.0}, "In1": {"Vzz_1e21_V_per_m2": 1.27, "asymmetry": 0.0, "Vzz_axis": "along c", "isotope": "115In", "quadrupole_coupling_size_MHz": 23.8, "highest_NQR_line_MHz": 3.96}, "In2": {"Vzz_1e21_V_per_m2": -8.89, "asymmetry": 0.66, "Vzz_axis": "at right angles to c", "isotope": "115In", "quadrupole_coupling_size_MHz": 166, "highest_NQR_line_MHz": 26.7}, "S1": {"Vzz_1e21_V_per_m2": -7.65, "asymmetry": 0.33, "isotope": "33S", "quadrupole_coupling_size_MHz": 12.8, "highest_NQR_line_MHz": 6.54}, "S2": {"Vzz_1e21_V_per_m2": -10.6, "asymmetry": 0.55, "isotope": "33S", "quadrupole_coupling_size_MHz": 17.9, "highest_NQR_line_MHz": 9.36}}}, "ground_state": {"method": "r²SCAN+rVV10", "program": "dft", "energy_above_hull_meV_per_atom": 64, "magnetic_order": "none"}, "notes_on_the_results": {"notes": ["By Löwdin's projections, In1's p orbital along the axis of Vzz holds 0.50 electrons, and the two across it 0.50 each on average; In2's p orbital along the axis of Vzz holds 0.53 electrons, and the two across it 0.50 each on average. These counts move charge from anions to cations, so they compare only between sites with like neighbours, and to about 0.03 electron. In our tests an imbalance of under 0.2 electron followed the gradient poorly.", "The remaining notes are on the crystal's structure and ground state.", "The crystal lies 64 meV per atom above another structure of this formula, one from the Materials Project in space group F-43m."]}, "run_times": {"this_property": ["r²SCAN+rVV10 single point with electric field gradients (14 atoms, 128 k-points): 20 s on 4 vCPUs (AMD EPYC).", "r²SCAN+rVV10 single point (14 atoms, 128 k-points): 32 s on 4 vCPUs (AMD EPYC).", "Together these used 3.5 vCPU-minutes."]}}